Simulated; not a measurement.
{"formula": "Ag3Mo3O9(AsO4)", "space_group": "P-1", "property": "effective masses", "method": {"name": "r²SCAN without spin–orbit coupling or phonons, as the bare bands' conductivity masses, averaged over each edge's carriers at 300 K", "program": "The DFT code and BoltzTraP2 26.3.1"}, "notes": ["A carrier's mass is the harmonic mean over directions.", "The distance to the next band is the least at one k-point, among the states within 0.1 eV of the edge.", "A density-of-states mass gives the effective density of states at 300 K, and can lie under the conductivity mass where a band isn't parabolic.", "Values are capped at 50 mₑ. A heavier mass is only rough, and the interpolation's noise can make it far too light.", "Coordinates of k are in the reciprocal axes of the conventional cell.", "The remaining notes are on the crystal's structure and ground state.", "r²SCAN puts Cu's and Ag's filled d levels too high, so such a compound's gap is typically 0.8 to 1.5 eV too narrow, and can close."], "caution": "Some of these results are doubtful; see the notes after them.", "values": {"electron_mass_mₑ": 12, "electron_masses_by_direction_mₑ": {"at 2° from a": 4.7, "at 20° from the normal to the ac plane": 37, "at 8° from [01−1]": "over 50"}, "electron_density_of_states_mass_mₑ": 11, "effective_density_of_conduction_states_at_300_K_per_cm3": 9.3e+20, "conduction_bottom_at": "near k = (−0.5, 0.3, 0.25)", "distance_to_the_next_conduction_band_eV": 0.01, "hole_mass_mₑ": 16, "hole_masses_by_direction_mₑ": {"at 11° from [011]": 7.9, "at 4° from [01−1]": 25, "at 4° from the normal to the bc plane": "over 50"}, "hole_density_of_states_mass_mₑ": 12, "effective_density_of_valence_states_at_300_K_per_cm3": 1.1e+21, "valence_top_at": "near k = (0.37, 0.03, 0.31)", "distance_to_the_next_valence_band_eV": 0.0}, "structure": {"cell": {"a": 8.052, "b": 8.166, "c": 9.668, "alpha": 113.57, "beta": 98.67, "gamma": 105.25}, "sites": [["Ag", "2i", 0.0814, 0.3447, 0.0586], ["Ag", "2i", 0.2598, 0.536, 0.5529], ["Ag", "2i", 0.3859, 0.6469, 0.9222], ["Mo", "2i", 0.1164, 0.9492, 0.7386], ["Mo", "2i", 0.3037, 0.0839, 0.2509], ["Mo", "2i", 0.4824, 0.2133, 0.6412], ["As", "2i", 0.0612, 0.7229, 0.3383], ["O", "2i", 0.0232, 0.2653, 0.5106], ["O", "2i", 0.0715, 0.4635, 0.8342], ["O", "2i", 0.0885, 0.9274, 0.3216], ["O", "2i", 0.1109, 0.1782, 0.2399], ["O", "2i", 0.2064, 0.1487, 0.9226], ["O", "2i", 0.2241, 0.7999, 0.7535], ["O", "2i", 0.2433, 0.8824, 0.0739], ["O", "2i", 0.2601, 0.6878, 0.3786], ["O", "2i", 0.2599, 0.0712, 0.6389], ["O", "2i", 0.4051, 0.3139, 0.5244], ["O", "2i", 0.4431, 0.0041, 0.3731], ["O", "2i", 0.4477, 0.6174, 0.1629], ["O", "2i", 0.4582, 0.2594, 0.2309]], "relaxed_in": "r²SCAN", "starting_structure": "a calculated one from the Materials Project"}, "ground_state": {"method": "r²SCAN", "program": "dft", "energy_above_hull_meV_per_atom": 0, "magnetic_order": "none"}, "notes_on_the_results": {"notes": ["Electrons, whose edge lies at a point near k = (−0.5, 0.3, 0.25): 4.70 mₑ at 2° from a, 37.3 at 20° from the normal to the ac plane and 60 at 8° from [01−1], with a harmonic mean of 11.7. Their density-of-states mass, with all bands and valleys, is 11.1 mₑ. At the edge's own wavevector, the next band lies 0.07 eV higher. Among the states within 0.1 eV of the edge, that vertical distance falls to about 0.01 eV.", "Holes, whose edge lies at a point near k = (0.37, 0.03, 0.31): 7.87 mₑ at 11° from [011], 25.0 at 4° from [01−1] and 55 at 4° from the normal to the bc plane, with a harmonic mean of 16.2. Their density-of-states mass, with all bands and valleys, is 12.2 mₑ. At the edge's own wavevector, the next band lies 0.09 eV lower. Among the states within 0.1 eV of the edge, that vertical distance falls to zero.", "HSE06 puts the conduction bottom at zone-boundary point k = (0.5, −0.5, 0), so the electrons' masses may differ from these."], "on_the_method": {"known_error": "We have no test on bands as narrow as its electrons' and holes', whose masses depend strongly on the functional, and whose real carriers often hop as small polarons."}}, "run_times": {"this_property": ["r²SCAN single point with band energies, 6 runs (40 atoms, 18 k-points): from 10 s (bands at 2 k-points) to 72 s (bands at 320 k-points) on 16 vCPUs (AMD EPYC), summing to 5.0 min.", "BoltzTraP2, band interpolation and Boltzmann transport (40 atoms, 9 bands, 506 irreducible k-points): 5 s on 4 vCPUs (AMD EPYC).", "Together these used 80 vCPU-minutes."]}}